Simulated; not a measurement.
{"formula": "CaCu3Ga2Nb2O12", "space_group": "Pn-3", "property": "electric field gradients and quadrupole couplings", "method": {"name": "r²SCAN+U (U = 3 eV on Cu)", "program": "dft", "known_error": "In our tests on 74 crystals, none a known magnet or with a U, 83 quadrupole couplings lay typically 10% from the measured ones, but small ones can be far off, and in four salts with nearly degenerate d orbitals Fe's Mössbauer splittings were mostly 1.6 to 3 times too large."}, "notes": ["The gradients are for atoms at rest. Vzz is the tensor's principal value of largest size. A coupling is the size of eQVzz/h, for the isotope's tabulated quadrupole moment Q (Stone, IAEA, INDC(NDS)-0833, 2021).", "The gradients are those of the magnetic state, whose order, uneven filling of the orbitals or slight distortion can give a site a gradient or an asymmetry that the structure's symmetry forbids. Where it makes a site's atoms differ, the largest is given. An NQR line leaves out the hyperfine field of that order, which would split it.", "The remaining notes are on the crystal's structure and ground state.", "In our tests on ten oxides and oxychlorides of divalent Cu, the gap in r²SCAN with a U missed measured ones by 0.4 eV on average, and was from 1.0 too narrow to 0.4 too wide.", "r²SCAN+U can choose the wrong magnetic order, or give one to a crystal that really has none."], "caution": "The crystal's structure or ground state is in some doubt; see the notes after the results.", "values": {"sites": {"Ca": {"Vzz_1e21_V_per_m2": 0.0}, "Cu": {"Vzz_1e21_V_per_m2": -11.1, "asymmetry": 0.17, "Vzz_axis": "along ⟨100⟩", "isotope": "63Cu", "quadrupole_coupling_size_MHz": 59.0, "highest_NQR_line_MHz": 29.6}, "Ga": {"Vzz_1e21_V_per_m2": -0.49, "asymmetry": 0.0, "isotope": "69Ga", "quadrupole_coupling_size_MHz": 2.04, "highest_NQR_line_MHz": 1.02}, "Nb": {"Vzz_1e21_V_per_m2": -1.71, "asymmetry": 0.0, "isotope": "93Nb", "quadrupole_coupling_size_MHz": 13.2, "highest_NQR_line_MHz": 2.21}, "O": {"Vzz_1e21_V_per_m2": -4.14, "asymmetry": 0.66, "isotope": "17O", "quadrupole_coupling_size_MHz": 2.56, "highest_NQR_line_MHz": 0.717}}}, "structure": {"origin_choice": 2, "cell": {"a": 7.462}, "sites": [["Ca", "2a", 0.25, 0.25, 0.25], ["Cu", "6d", 0.25, 0.75, 0.75], ["Ga", "4b", 0, 0, 0], ["Nb", "4c", 0.5, 0.5, 0.5], ["O", "24h", 0.0538, 0.5728, 0.7495]], "relaxed_in": "r²SCAN+U (U = 3 eV on Cu)", "starting_structure": "a calculated one from the Materials Project"}, "ground_state": {"method": "r²SCAN+U", "program": "dft", "energy_above_hull_meV_per_atom": 39, "magnetic_order": "antiferromagnetic"}, "notes_on_the_results": {"notes": ["By Löwdin's projections, Cu's d orbitals hold 9.28 electrons, and dxy + dx²−y² − (dxz + dyz)/2 − dz² is −0.64, with z along the axis of Vzz. These counts move charge from anions to cations, so they compare only between sites with like neighbours, and to about 0.03 electron. A positive imbalance makes Vzz more positive, but uneven p orbitals, which aren't counted, often outweigh it.", "The remaining notes are on the crystal's structure and ground state.", "Learned potentials relaxed some other structures of this formula and put them higher, and DFT didn't calculate them, so one may still be lower.", "The electrons with a U may settle in several states, and this is the lowest that a search found in this cell."]}, "run_times": {"this_property": ["r²SCAN+U single point with electric field gradients (40 atoms, 5×5×5 k-mesh, spin-polarised): 39 s on 16 vCPUs (AMD EPYC).", "r²SCAN+U single point (40 atoms, 5×5×5 k-mesh, spin-polarised): 40 s on 16 vCPUs (AMD EPYC).", "Together these used 21 vCPU-minutes."]}}